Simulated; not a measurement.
{"formula": "Sr3Au4P2", "space_group": "C2/m", "property": "orbital make-up of the electronic states", "method": {"name": "r²SCAN, with Löwdin's projections of the states", "program": "our DFT code", "known_error": "In our tests on 61 crystals, our DFT code and VASP agreed within 0.05 eV on a centre and 1 point on a share nine times in ten, but another choice of orbitals often changes a share by 10 to 60% of itself, and typically moves a centre by 0.1 eV, or by 0.3 for an early metal's d and 0.7 for a metal's p."}, "notes": ["Our DFT code projects the states on free atoms' orbitals, made orthogonal by Löwdin's method, and our own script averages over energy, so counts and shares are approximate.", "A shell's centre is the mean energy of the middle 80% of its filled states, over all its element's atoms, and its marks are the means around their 10% and 90% points. Its count includes its share of the bonds, so a formally empty shell has one too.", "Energies are from the Fermi level, and states are counted down to −12 eV, or −17 for P 3p. A shell may have gaps between its marks, so its centre is a mean and needn't be a level. Weight in a distant band can pull a mark far out, and the centre too.", "Densities of states are of both spins, and are converged to about 5%, except beside narrow peaks and in dips. Those at the Fermi level are averaged over about 0.1 eV, so beside a steep edge they take in its tail.", "The rest of the states lies in shells that aren't named, such as most elements' outer s, or in no orbital, as between the atoms. Most metals' empty p shells aren't projected on, so their neighbours' counts and shares take in part of that weight.", "The empty d shell of Sr is projected on for the shares, and not for the counts.", "The d shell of Sr is wide enough to take in part of the neighbours' states, so its weight at the Fermi level can be too high.", "These states are calculated without spin–orbit coupling, which would split Au 5d."], "structure": {"cell": {"a": 11.397, "b": 4.419, "c": 8.865, "beta": 105.41}, "sites": [["Sr", "2a", 0, 0, 0], ["Sr", "4i", 0.335, 0, 0.3402], ["Au", "4i", 0.0566, 0, 0.3763], ["Au", "4i", 0.2828, 0, 0.9277], ["P", "4i", 0.3934, 0, 0.7185]], "relaxed_in": "r²SCAN", "starting_structure": "a calculated one from the Alexandria database"}, "values": {"filled_shells": {"Au 5d": {"electrons_per_atom": 9.8, "centre_eV": -4.75, "lower_mark_eV": -5.9, "upper_mark_eV": -3.3}, "P 3p": {"electrons_per_atom": 4.4, "centre_eV": -3.04, "lower_mark_eV": -6.2, "upper_mark_eV": -0.9}}, "states_at_the_fermi_level_per_eV_per_atom": 0.17, "mean_states_per_eV_per_atom_in_ranges_from_the_fermi_level": {"−1.5 to 0 eV": 0.42, "−0.3 to 0 eV": 0.21, "0 to 0.3 eV": 0.17, "0 to 1.5 eV": 0.33}, "shares_at_the_fermi_level_percent": {"Sr 4d": 29, "P 3p": 26, "Au 5d": 13, "the rest": 32}, "states_at_the_fermi_level_per_eV_per_atom_of_its_element": {"Sr 4d": 0.15, "Au 5d": 0.048, "P 3p": 0.2}}, "ground_state": {"method": "r²SCAN", "program": "our DFT code", "energy_above_hull_meV_per_atom": 23, "magnetic_order": "none"}, "notes_on_the_results": {"notes": ["Within 1.5 eV of the Fermi level the density of states, per eV and atom and averaged over about 0.1 eV, is highest (0.87) at −1.40 eV. It stays above half of that from −1.88 to −0.98 eV, which reaches beyond those 1.5 eV. Within 1.5 eV of the Fermi level it is lowest (0.17) at the Fermi level."]}, "run_times": {"this_property": ["Our DFT code, r²SCAN single point with density of states, 2 runs (9 atoms, 324 k-points, 2,048-point k-mesh for the density of states): 47 to 51 s each on 16 vCPUs (AMD EPYC).", "Of these, the runs added for the analysis of the shells (methods run: r²SCAN) used 13 vCPU-minutes.", "Of these, the runs added for the analysis of the Fermi level (methods run: r²SCAN) used 14 vCPU-minutes.", "A calculation may also rest on runs that weren't added for it."]}}